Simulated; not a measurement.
{"property": "how strain changes a point defect's energies", "host": "fcc Pt", "formula": "Pt", "defect": "Be on a site of Pt", "symbol": "Be_Pt", "method": "Plane-wave PAW DFT, in a supercell of 108 sites with 6×6×6 k-points, Methfessel–Paxton smearing of 0.2 eV and the defect's own symmetry, at 0 K and without vibrations, dispersion or spin–orbit coupling. It started on that site and was rattled and relaxed, and no other site was searched. PBEsol relaxed the atoms to 0.005 eV/Å without strain, and to 0.01 at each strain of the series. r²SCAN and RPBE each moved the atoms again, without strain. Each method has its own lattice and elastic constants, and its cutoff's middle is 390 eV in PBEsol, 570 eV in r²SCAN and 390 eV in RPBE. Each relaxed cell was searched for lower electronic states of that symmetry. A strained one starts from the unstrained structure and magnetic order, so another form may come lower under strain. Dipoles come from the stress less the perfect supercell's, averaged over the defect's own symmetry.", "known_error": "On about 4×4×4 k-points the main method (PBEsol, or RPBE in Fe, Co and Ni) missed 63 measured volumes of solutes and vacancies in elemental metals by just over 25% of their mean size on average, with every clear sign right, which narrowly fails a mark that was set beforehand. It was worst in iron and for both vacancies that were checked, whose contractions came out about twice the measured ones. No compound was checked. The series' departures from straight lines depend on the k-mesh, and are unsure.", "definitions": "Strain and stress are positive in tension. The conventional cell's a lies along x and its b in the plane of x and y, and tensors are listed as xx, yy, zz, yz, xz and xy. The elastic dipole is minus the formation energy's slope in the strain, with the atoms' chemical potentials fixed. The relaxation volume is that energy's slope in the pressure, where 1 Å³ is 6.24 meV/GPa. It's the crystal's change of volume at a fixed number of sites. An atom's listed neighbours are only its nearest, and may leave out bonds that are over about a tenth longer. Under biaxial strain the crystal is a film on the named plane with a free face, and under uniaxial stress a bar along the named direction with free sides, both by linear elasticity.", "notes": ["r²SCAN has no value for the defect, since the perfect supercell fell into another electronic state."], "host_crystal": {"space_group": "Fm-3m", "a_b_c_Å": {"PBEsol": [3.918, 3.918, 3.918], "r²SCAN": [3.94, 3.94, 3.94], "RPBE": [3.992, 3.992, 3.992]}, "volume_per_atom_Å3": {"PBEsol": 15.03, "r²SCAN": 15.29, "RPBE": 15.91}, "bulk_modulus_GPa": {"PBEsol": 288, "r²SCAN": 272, "RPBE": 231}, "elastic_constants_in_PBEsol_GPa": {"C11": 359, "C12": 253, "C44": 76}}, "structure_in_PBEsol": {"point_group_within_0.04_Å": "m-3m", "in_words": "One Be has 12 Pt at 2.71 Å, and lies on a site of Pt, which in the perfect crystal has 12 neighbours at a mean 2.77 Å.", "nearest_atoms_Å": ["Be 0.00 0.00 0.00", "Pt 1.91 1.91 0.00", "Pt 1.91 0.00 1.91", "Pt 1.91 0.00 -1.91", "Pt -1.91 1.91 0.00", "Pt -1.91 -1.91 0.00", "Pt 0.00 -1.91 -1.91", "Pt -1.91 0.00 1.91", "Pt 0.00 1.91 1.91", "Pt 0.00 -1.91 1.91", "Pt 1.91 -1.91 0.00", "Pt -1.91 0.00 -1.91", "Pt 0.00 1.91 -1.91"]}, "Bader_charges_and_volumes_in_PBEsol": "Be +1.54 e and 2.9 Å³", "elastic_dipole_eV": {"PBEsol": [-8.8, -8.8, -8.8, 0.0, 0.0, 0.0], "RPBE": [-7.9, -7.9, -7.9, 0.0, 0.0, 0.0]}, "relaxation_volume_Å3": {"PBEsol": -4.9, "RPBE": -5.5}, "slopes_of_the_formation_energy": {"meV_per_%_of_biaxial_strain": {"(1 1 1)": {"PBEsol": 69, "RPBE": 59}}, "meV_per_%_of_strain_under_uniaxial_stress": {"[1 0 0]": {"PBEsol": 15, "RPBE": 13}}}, "agreement_of_the_methods": "Each of the defect's volumes and slopes has 2 methods. Of the 3 that aren't close to zero, they agree on every sign, and their range is a median 12% of the largest size.", "series_in_PBEsol": {"hydrostatic_pressure": {"volume_change_%": [-1.5, 0.0, 1.5], "pressure_GPa": [4.5, 0.0, -4.13], "defect": {"change_in_formation_energy_meV": [-138, 0, 126], "mean_distance_from_Be_to_its_12_nearest_Pt_Å": [2.692, 2.705, 2.719]}}, "biaxial_strain_on_(1 1 1)": {"strain_%": [-2.0, -1.0, 0.0, 1.0, 2.0], "stress_GPa": [-8.05, -3.65, 0.0, 3.17, 6.1], "volume_change_per_unit_strain": 0.78, "defect": {"change_in_formation_energy_meV": [-148, -70, 0, 68, 133], "mean_distance_from_Be_to_its_12_nearest_Pt_Å": [2.691, 2.698, 2.705, 2.713, 2.72]}}, "uniaxial_stress_along_[1 0 0]": {"strain_%": [-1.0, 0.0, 1.0], "stress_GPa": [-1.44, 0.0, 1.56], "volume_change_per_unit_strain": 0.17, "defect": {"change_in_formation_energy_meV": [-17, 0, 14], "mean_distance_from_Be_to_its_12_nearest_Pt_Å": [2.704, 2.705, 2.707]}}}, "run_times": ["PBEsol relaxation, in the DFT code (108 atoms): 66 s on 32 vCPUs (AMD EPYC).", "PBEsol relaxation and search for lower states of the perfect supercell, in the DFT code (108 atoms): 134 s on 32 vCPUs (AMD EPYC).", "PBEsol relaxation and search for lower states, in the DFT code (108 atoms): 201 s on 32 vCPUs (AMD EPYC).", "PBEsol relaxations and searches for lower states under strain of the perfect supercell, in the DFT code, 3 runs (108 atoms): 250 to 913 s each on 32 vCPUs (AMD EPYC).", "PBEsol relaxations and searches for lower states under strain, in the DFT code, 3 runs (108 atoms): 441 to 934 s each on 32 vCPUs (AMD EPYC, Intel Xeon).", "r²SCAN relaxation and search for lower states of the perfect supercell, in the DFT code (108 atoms): 487 s on 32 vCPUs (Intel Xeon).", "r²SCAN relaxation and search for lower states, in the DFT code (108 atoms): 1,356 s on 32 vCPUs (Intel Xeon).", "RPBE relaxation and search for lower states of the perfect supercell, in the DFT code (108 atoms): 155 s on 32 vCPUs (AMD EPYC).", "RPBE relaxation and search for lower states, in the DFT code (108 atoms): 812 s on 32 vCPUs (Intel Xeon)."]}